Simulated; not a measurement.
{"formula": "CaZnSi2N4", "space_group": "I-4", "property": "band gap under pressure", "method": {"name": "r²SCAN, from cells of slightly less and more volume with the shape and atoms relaxed, at 0 K", "program": "dft", "known_error": "In our tests of r²SCAN on nine mostly stiff crystals without moments, the gap's dE/d ln V was on average 1.0 eV from the measured one and its dE/dP 7 meV per GPa, though a soft crystal's error per GPa can be many times that."}, "notes": ["The remaining notes are on the crystal's structure and ground state.", "The gap in r²SCAN is typically 20 to 30% too narrow, by our tests."], "structure": {"cell": {"a": 4.848, "c": 7.637}, "sites": [["Ca", "2a", 0, 0, 0], ["Zn", "2c", 0, 0.5, 0.25], ["Si", "2b", 0, 0, 0.5], ["Si", "2d", 0, 0.5, 0.75], ["N", "8g", 0.168, 0.2344, 0.6351]], "relaxed_in": "r²SCAN", "starting_structure": "a calculated one from the Open Quantum Materials Database"}, "values": {"gap_slope_with_pressure_meV_per_GPa": 42.3, "gap_slope_with_log_volume_eV": -6.72, "least_direct_gap_slope_with_log_volume_eV": -6.67, "hydrostatic_bulk_modulus_GPa": 159}, "ground_state": {"method": "r²SCAN", "program": "dft", "energy_above_hull_meV_per_atom": 89, "band_gap_eV": 3.2, "magnetic_order": "none"}, "notes_on_the_results": {"notes": ["With 2% less and more volume (steps of 0.02 in ln V), and the shape and atoms relaxed, the pressure changes by +3.25 and −3.11 GPa, which is a bulk modulus of 159 GPa. Each 1% of volume changes a by 0.10% and c by 0.80%.", "The r²SCAN gap changes by +134 meV when squeezed and by −135 meV when stretched, so dE/d ln V is −6.72 eV and dE/dP is 42.3 meV per GPa.", "The least direct gap changes by +132 meV when squeezed and by −135 meV when stretched, so its dE/d ln V is −6.67 eV and its dE/dP is 41.9 meV per GPa."]}, "run_times": {"this_property": ["r²SCAN relaxation in a fixed cell, 7 runs (8 atoms, 432 k-points): from 4 s (1 step) to 8 s (3 steps) on 16 vCPUs (AMD EPYC), summing to 42 s.", "r²SCAN single point with band energies, 3 runs (8 atoms, 5×5×5 k-mesh, bands at 42 k-points): 10 to 12 s each on 4 vCPUs (AMD EPYC), summing to 34 s.", "Together these used 13 vCPU-minutes."]}}